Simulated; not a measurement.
{"formula": "BiScTeO6", "space_group": "P-31c", "property": "Seebeck coefficient against doping and temperature", "of": {"carriers": "holes"}, "method": {"name": "Boltzmann equation at a constant relaxation time, on HSE06's bands with spin–orbit coupling, as our own script fitted them to its levels and r²SCAN's", "program": "The DFT code and BoltzTraP2 26.3.1", "known_error": "In our only tests with gaps over 1 eV in r²SCAN, on three oxides and TiCoSb, whose gaps reach 2.2 eV, it fell short of all 14 measured coefficients, typically by a third. Our checks add no k-points between the lines that a note describes, so a value can occasionally be off by several times what they show, above all where many bands cross near an edge, as in a supercell."}, "notes": ["Each mass is that of one parabolic band with as many holes and the same conductivity or Seebeck coefficient.", "The values without an axis are for grains of all orientations side by side.", "While one sign of carrier conducts, the coefficient depends on how the relaxation time changes with energy, and not on its length. The second set of values has scattering in proportion to the density of states, which in doped crystals missed measurements by more, nearly always falling short, and sometimes had the wrong sign.", "Doping only moves the Fermi level in the static crystal's bands, which is crude at 10²¹ per cm³. Phonon drag and polarons are left out, and whether the crystal can be so doped or so heated isn't calculated.", "The remaining notes are on the crystal's structure and ground state.", "With spin–orbit coupling a gap in r²SCAN is usually too narrow, so it needn't be nearer the real one than the gap without."], "caution": "Some of these results are doubtful; see the notes after them.", "values": {"net_doping_per_cm3": [1e+18, 1e+19, 1e+20, 1e+21], "seebeck_coefficient_microvolt_per_K": {"300 K": [426, 234, 87, 46], "600 K": [538, 343, 175, 87], "900 K": [623, 427, 246, 116]}, "seebeck_coefficient_with_scattering_by_density_of_states_microvolt_per_K": {"300 K": [378, 187, 42, 8], "600 K": [462, 266, 89, 12], "900 K": [520, 324, 138, 23]}, "seebeck_coefficient_by_axis_microvolt_per_K": {"a": {"300 K": [426, 234, 86, 46], "600 K": [537, 342, 174, 85], "900 K": [621, 425, 244, 111]}, "c": {"300 K": [426, 234, 88, 45], "600 K": [539, 344, 177, null], "900 K": [627, 430, 250, 122]}}, "conductivity_over_relaxation_time_1e18_per_ohm_m_s": {"300 K": [0.046, 0.46, 4.2, 31], "600 K": [0.042, 0.42, 3.9, 30], "900 K": [0.037, 0.37, 3.5, 28]}, "conductivity_over_relaxation_time_by_axis_1e18_per_ohm_m_s": {"a": {"300 K": [0.041, 0.41, 3.7, 27], "600 K": [0.037, 0.37, 3.4, 26], "900 K": [0.033, 0.32, 3.1, 24]}, "c": {"300 K": [0.056, 0.56, 5.1, 39], "600 K": [0.051, 0.51, 4.8, 38], "900 K": [0.046, 0.46, 4.4, 35]}}, "fermi_level_below_the_valence_band_top_eV": {"300 K": [-0.06, 0.0, 0.12, 0.35], "600 K": [-0.19, -0.06, 0.09, 0.33], "900 K": [-0.34, -0.16, 0.03, 0.31]}, "conductivity_mass_in_electron_masses": {"300 K": [0.61, 0.62, 0.67, 0.9], "600 K": [0.67, 0.68, 0.72, 0.94], "900 K": [0.76, 0.77, 0.81, 1.0]}, "seebeck_mass_in_electron_masses": {"300 K": [0.59, 0.6, 0.65, 1.5], "600 K": [0.7, 0.71, 0.83, 1.5], "900 K": [0.91, 0.92, 1.0, 1.4]}, "highest_power_factor_over_relaxation_time_1e10_W_per_m_K2_s": {"300 K": 6.6, "600 K": 23, "900 K": 37}, "doping_at_that_power_factor_per_cm3": {"300 K": 9e+20, "600 K": 1e+21, "900 K": 9e+20}, "seebeck_coefficient_at_that_power_factor_microvolt_per_K": {"300 K": 47, "600 K": 87, "900 K": 124}, "with_a_coefficient_of_at_least_100_microvolt_per_K": {"highest_power_factor_over_relaxation_time_1e10_W_per_m_K2_s": {"300 K": 3.2, "600 K": 22}, "doping_at_that_power_factor_per_cm3": {"300 K": 4e+19, "600 K": 7e+20}, "seebeck_coefficient_at_that_power_factor_microvolt_per_K": {"300 K": 127, "600 K": 100}}, "gap_of_these_bands_eV": 3.1}, "structure": {"cell": {"a": 5.357, "c": 9.79}, "sites": [["Bi", "2b", 0, 0, 0], ["Sc", "2c", "1/3", "2/3", 0.25], ["Te", "2d", "2/3", "1/3", 0.25], ["O", "12i", 0.0244, 0.3778, 0.6401]], "relaxed_in": "r²SCAN", "starting_structure": "a calculated one from the Alexandria database"}, "ground_state": {"method": "r²SCAN", "program": "dft", "energy_above_hull_meV_per_atom": 24, "magnetic_order": "none"}, "notes_on_the_results": {"notes": ["The bands are r²SCAN's, corrected by a fit to HSE06's own levels at 36 k-points. Near the edges the fit misses a point that is left out of it by about 2 meV, on average.", "The bands have a gap of 3.10 eV, against a gap of 2.34 eV in r²SCAN with spin–orbit coupling.", "Within 0.3 eV of their top, the valence bands have maxima at Γ (one valley) and at a point near k = (0.33, 0.33, 0.36) (2 valleys, 0.20 eV lower). Here k is in the reciprocal axes of the conventional cell. Valleys with a barrier of under 15 meV between them count as one. Where two bands cross, the interpolation can make the crossing look like a valley.", "The sums count the calculated bands' states within 1.2 eV of the band edges, with BoltzTraP2's limit on the Fermi function's argument (fd._FD_XMAX) set to 60. For the second set, our script finds the mean squared velocity at each energy in bins of 0.005 meV, on up to eight randomly shifted k-meshes.", "BoltzTraP2 interpolated the bands from 207 k-points that symmetry leaves distinct, and misses further points near the edges by about 1 meV. The crystal's lattice planes lie up to 9.8 Å apart, so each k-point near a band edge was put on a line of 16 across the zone, at right angles to those planes. As a check, the sums were repeated with lines of half as many, and with a Fourier series that is smoother from one line to the next, each time with other random shifts. That changes the given tables of Seebeck coefficients and conductivities by 5% or less, with a coefficient's size taken as at least 86 μV/K and at most 500. Any that it changes by over 5%, or doesn't give, is null, as is an axis's coefficient wherever its conductivity is. So is any mass or power factor that rests on one, or itself changes by over 10%, or whose best doping isn't settled.", "The highest power factor is sought among the dopings of 10¹⁷ to 10²¹ per cm³ that give the coefficient the carriers' own sign, and leave the Fermi level within 0.5 eV of the gap. At 600 K it is still rising at one of those limits. At 300 and 600 K its coefficient is under 100 μV/K in size, so the carriers' own conduction of heat would leave a poor thermoelectric.", "The remaining notes are on the crystal's structure and ground state.", "Without spin–orbit coupling, a wide gap in r²SCAN of an oxide of Bi is typically within about 10% of the measured edge of absorption."]}, "run_times": {"this_property": ["r²SCAN+SOC single point with band energies, 5 runs (18 atoms, 48 k-points): from 10 s (bands at 3 k-points) to 26 s (bands at 28 k-points) on 16 vCPUs, summing to 71 s.", "Gaussian-process model of a hybrid's correction to the bands, 3 runs: 1 s each on 4 vCPUs (AMD EPYC), summing to 3 s.", "HSE06+SOC single point with band energies, 3 runs (18 atoms, 18 k-points, light settings): from 90 s (bands at 9 k-points) to 4.9 min (bands at 12 k-points) on 16 vCPUs, summing to 9.3 min.", "r²SCAN+SOC single point with band energies, 2 runs (18 atoms, 48 k-points, bands at 73 k-points): 23 to 24 s each on 16 vCPUs (AMD EPYC).", "BoltzTraP2, band interpolation and Boltzmann transport, 3 runs (18 atoms, 5 bands): from 8 s to 10 s (both of those: 207 irreducible k-points) on 4 vCPUs (AMD EPYC), summing to 26 s.", "BoltzTraP2, band interpolation and search for valleys (18 atoms, 5 bands, 67 irreducible k-points): 2 s on 4 vCPUs (AMD EPYC).", "Together these used 3.0 vCPU-hours."]}}